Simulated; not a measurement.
{"formula": "KMnHfS3", "space_group": "Cmcm", "property": "electric field gradients and quadrupole couplings", "method": {"name": "r²SCAN", "program": "dft", "known_error": "In our tests on 74 crystals, none a known magnet or with a U, 83 quadrupole couplings lay typically 10% from the measured ones, but small ones can be far off, and in four salts with nearly degenerate d orbitals Fe's Mössbauer splittings were mostly 1.6 to 3 times too large."}, "notes": ["The gradients are for atoms at rest. Vzz is the tensor's principal value of largest size. A coupling is the size of eQVzz/h, for the isotope's tabulated quadrupole moment Q (Stone, IAEA, INDC(NDS)-0833, 2021). A site's number counts its element's sites in the structure's order.", "Spin–orbit coupling is left out, which can move the gradients at and beside Hf. In our tests it moved some heavy elements' by next to nothing, and Bi's in Bi₂Se₃ by over half.", "The gradients are those of the magnetic state, whose order, uneven filling of the orbitals or slight distortion can give a site a gradient or an asymmetry that the structure's symmetry forbids. Where it makes a site's atoms differ, the largest is given. An NQR line leaves out the hyperfine field of that order, which would split it.", "The remaining notes are on the crystal's structure and ground state.", "Without a U, r²SCAN can turn an insulating sulfide or selenide with moments into a metal, as r²SCAN did GaV₄S₈ in our tests, though most such metals had no gap in HSE06 either.", "r²SCAN can give a metal moments that are too large, or that the real one lacks, and can choose the wrong order."], "caution": "Some of these results are doubtful; see the notes after them.", "values": {"sites": {"K": {"Vzz_1e21_V_per_m2": 1.17, "asymmetry": 0.38, "isotope": "39K", "quadrupole_coupling_size_MHz": 1.71, "highest_NQR_line_MHz": 0.877}, "Mn": {"Vzz_1e21_V_per_m2": -4.32, "asymmetry": 0.05, "Vzz_axis": "along c", "isotope": "55Mn", "quadrupole_coupling_size_MHz": 34.4, "highest_NQR_line_MHz": 10.3}, "Hf": {"Vzz_1e21_V_per_m2": -4.44, "asymmetry": 0.67, "isotope": "177Hf", "quadrupole_coupling_size_MHz": 362, "highest_NQR_line_MHz": 73.8}, "S1": {"Vzz_1e21_V_per_m2": 1.28, "asymmetry": 0.18, "isotope": "33S", "quadrupole_coupling_size_MHz": 2.15, "highest_NQR_line_MHz": 1.08}, "S2": {"Vzz_1e21_V_per_m2": -0.68, "asymmetry": 0.84, "isotope": "33S", "quadrupole_coupling_size_MHz": 1.14, "highest_NQR_line_MHz": 0.635}}}, "structure": {"cell": {"a": 3.779, "b": 14.263, "c": 9.858}, "sites": [["K", "4c", 0, 0.2602, 0.25], ["Mn", "4c", 0, 0.5394, 0.25], ["Hf", "4a", 0, 0, 0], ["S", "4c", 0, 0.9397, 0.25], ["S", "8f", 0, 0.3785, 0.5473]], "relaxed_in": "r²SCAN", "starting_structure": "a calculated one from the Open Quantum Materials Database"}, "ground_state": {"method": "r²SCAN", "program": "dft", "energy_above_hull_meV_per_atom": 34, "magnetic_order": "ferromagnetic", "kind_of_order_is_decided_in_this_method": false}, "notes_on_the_results": {"notes": ["By Löwdin's projections, Mn's d orbitals hold 5.60 electrons, and dxy + dx²−y² − (dxz + dyz)/2 − dz² is −0.12, with z along the axis of Vzz. These counts move charge from anions to cations, so they compare only between sites with like neighbours, and to about 0.03 electron. A positive imbalance makes Vzz more positive, but uneven p orbitals, which aren't counted, often outweigh it.", "At K, Hf, S1 and S2, a coarser mesh of k-points may change the gradient by up to a quarter, or by 0.04 × 10²¹ V/m² where it is small.", "Where the asymmetry is near 1, Vzz's sign and axis say little.", "The remaining notes are on the crystal's structure and ground state.", "The magnetic order is undecided, since the lowest states are too close to rank with confidence."]}, "run_times": {"this_property": ["r²SCAN single point with electric field gradients, 2 runs (12 atoms, spin-polarised): 78 s (432 k-points) and 93 s (800 k-points) on 16 vCPUs (Intel Xeon).", "r²SCAN single point (12 atoms, 432 k-points, spin-polarised): 31 s on 16 vCPUs (AMD EPYC).", "Together these used 54 vCPU-minutes."]}}